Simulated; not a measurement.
{"formula": "Sr2CaLaSe4", "space_group": "P2/m", "property": "electric field gradients and quadrupole couplings", "method": {"name": "r²SCAN+rVV10", "program": "dft", "known_error": "In our tests on 74 crystals, 83 quadrupole couplings of various elements lay typically 10% from the measured ones, and within 25% four times in five, though small ones can be far off."}, "notes": ["The gradients are for atoms at rest. Vzz is the tensor's principal value of largest size. A coupling is the size of eQVzz/h, for the isotope's tabulated quadrupole moment Q (Stone, IAEA, INDC(NDS)-0833, 2021). A site's number counts its element's sites in the structure's order."], "caution": "Some of these results are doubtful; see the notes after them.", "structure": {"cell": {"a": 7.479, "b": 4.305, "c": 7.51, "beta": 109.39}, "sites": [["Sr", "1a", 0, 0, 0], ["Sr", "1e", 0.5, 0.5, 0], ["Ca", "1f", 0, 0.5, 0.5], ["La", "1g", 0.5, 0, 0.5], ["Se", "2m", 0.2429, 0, 0.7388], ["Se", "2n", 0.2483, 0.5, 0.2572]], "relaxed_in": "r²SCAN+rVV10", "starting_structure": "a calculated one from the Alexandria database"}, "values": {"sites": {"Sr1": {"Vzz_1e21_V_per_m2": -0.67, "asymmetry": 0.64, "isotope": "87Sr", "quadrupole_coupling_size_MHz": 4.91, "highest_NQR_line_MHz": 0.791}, "Sr2": {"Vzz_1e21_V_per_m2": -0.66, "asymmetry": 0.18, "isotope": "87Sr", "quadrupole_coupling_size_MHz": 4.83, "highest_NQR_line_MHz": 0.803}, "Ca": {"Vzz_1e21_V_per_m2": -0.19, "asymmetry": 0.93, "isotope": "43Ca", "quadrupole_coupling_size_MHz": 0.191, "highest_NQR_line_MHz": 0.037}, "La": {"Vzz_1e21_V_per_m2": 1.14, "asymmetry": 0.68, "Vzz_axis": "along c", "isotope": "139La", "quadrupole_coupling_size_MHz": 5.68, "highest_NQR_line_MHz": 1.16}, "Se1": {"Vzz_1e21_V_per_m2": -1.69, "asymmetry": 0.04}, "Se2": {"Vzz_1e21_V_per_m2": 1.97, "asymmetry": 0.01}}}, "ground_state": {"method": "r²SCAN+rVV10", "program": "dft", "energy_above_hull_meV_per_atom": 43, "magnetic_order": "none"}, "notes_on_the_results": {"notes": ["At Sr1, Sr2, Ca, Se1 and Se2, a coarser mesh of k-points may change the gradient by up to a quarter, or by 0.04 × 10²¹ V/m² where it is small.", "Where the asymmetry is near 1, Vzz's sign and axis say little."]}, "run_times": {"this_property": ["r²SCAN+rVV10 single point with electric field gradients, 2 runs (8 atoms): 24 s (864 k-points) and 42 s (1,760 k-points) on 16 vCPUs (AMD EPYC)."]}}